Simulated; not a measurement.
{"formula": "RbI2Br4", "space_group": "Fddd", "property": "plasma frequency and Fermi velocity", "method": {"name": "r²SCAN+rVV10", "program": "The DFT code and BoltzTraP2 26.3.1", "known_error": "In our tests on 28 metals, its plasma frequencies missed the measured ones by 13% in the median and were mostly too high, most of all in the magnets Fe and FeSn, at 1.7 and 2.6 times the measured."}, "notes": ["BoltzTraP2 interpolated the bands from 6660 irreducible k-points. The sums over the Fermi surface are at 300 K, without spin–orbit coupling. The plasma frequency is Drude's, unscreened. All electrons are taken to have one mean free path λ, which isn't calculated. Correlations that make electrons heavier are left out.", "The remaining notes are on the crystal's structure and ground state.", "The crystal's relaxation began in space group C2/c with 14 atoms in the primitive cell, and ended within 0.03 Å of the higher symmetry of space group Fddd."], "caution": "Some of these results are doubtful; see the notes after them.", "structure": {"origin_choice": 2, "cell": {"a": 8.326, "b": 15.921, "c": 17.15}, "sites": [["Rb", "8a", 0.125, 0.125, 0.125], ["I", "16d", 0.5, 0.5, 0.5], ["Br", "32h", 0.0576, 0.0053, 0.2932]], "relaxed_in": "r²SCAN+rVV10", "starting_structure": "a calculated one from the Alexandria database"}, "values": {"plasma_frequency_eV": 1.66, "rms_fermi_velocity_1e5_m_per_s": 2.95, "resistivity_times_mean_free_path_1e-16_ohm_m2": 54.6, "lowest_plasma_frequency_eV": 0.03, "highest_plasma_frequency_eV": 2.47, "resistivity_times_mean_free_path_along_best_axis_1e-16_ohm_m2": 25.2, "resistivity_times_mean_free_path_along_worst_axis_1e-16_ohm_m2": null}, "ground_state": {"method": "r²SCAN+rVV10", "program": "dft", "energy_above_hull_meV_per_atom": 100, "magnetic_order": "none"}, "notes_on_the_results": {"notes": ["The plasma frequency is 2.47 eV along c, 1.49 along a and 0.03 along b, with a root mean square of 1.66. On their own k-mesh, these sums have 0.49 states per eV and atom at the Fermi level.", "The resistivity times λ is 25.2 × 10⁻¹⁶ Ω m² along c, 65.5 along a and over 100000 along b, with a harmonic mean of 54.6. A product of over 999 isn't given as a value, since it is only rough, and the k-mesh's noise can make it far too low.", "A plasma frequency under 0.2 eV may be mostly the k-mesh's noise.", "The remaining notes are on the crystal's structure and ground state.", "In our runs, under 1% of the halogen-rich crystals that began from a measured structure were metals without moments. So the real crystal may distort, split its valences or take moments, and have a gap, though HSE06 seldom opened one in such a metal's own structure."]}, "run_times": {"this_property": ["r²SCAN+rVV10 single point with band energies, 17 runs (14 atoms, 90 k-points): from 23 s (bands at 54 k-points) to 2.1 min (bands at 1,110 k-points) on 16 vCPUs, summing to 21 min.", "BoltzTraP2, band interpolation and Boltzmann transport, 5 runs (14 atoms): from 3 s (6 bands, 54 irreducible k-points) to 34 s (6 bands, 2,461 irreducible k-points) on 4 vCPUs (AMD EPYC), summing to 47 s.", "BoltzTraP2, band interpolation and Boltzmann transport (14 atoms, 5 bands, 6,660 irreducible k-points): 2.1 min on 32 vCPUs (AMD EPYC).", "Together these used 6.7 vCPU-hours."]}}